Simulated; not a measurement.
{"material": "amorphous Si₆₁B₃₉ oxide", "family": "silicate glasses and oxynitrides", "design": {"base": "Si", "second": "B", "second_percent": 39, "third": null, "third_percent": 0, "fourth": null, "fourth_percent": 0, "nitrogen": 0}, "nominal_atomic_percent": {"B": 13.9, "O": 64.35, "Si": 21.75}, "method": "One cell of this glass, which learned potentials quenched from the melt and DFT then relaxed. One cell's values scatter about the glass's. Springs kept the hot anions from pairing. So fast a quench leaves more disorder than a real glass has, and the composition may really crystallise or unmix. VASP then calculated the cells in r²SCAN+rVV10 at one k-point, without spin. A learned potential proposes how the ions follow a strain or a field, and directions in which it slides are pinned. That can leave one cell's modulus a fifth too high. The moduli are Voigt's averages, an upper bound. Neighbours are counted within 1.32 times the cation's usual distance to its three nearest anions, and their means are over the cations. The mean bond length averages each kind of bond's median. The formation energy is from the elements' crystals and molecules, with no correction. The electrons' responses are plain r²SCAN's. The spectrum is of independent electrons on a finer mesh, with the empty bands raised by HSE06's shift. Tauc's line is fitted where α is 30,000 to 200,000 per cm, and no gap is given where it ends well below the cells' lowest transitions. The index is at 633 nm, from ε∞ in a finite field, with that spectrum's dispersion.", "check_against_measurements": {"summary": "Against measurements on dense films and bulk glasses of oxides and oxynitrides, this method's mean error, and its root-mean-square error in a change, were: density 1% low and 5% (45 cases); Young's modulus 18% low and 21% (29 cases); index 1% high and 3% (34 cases); dielectric constant κ 3% low and 37% (76 cases); Tauc gap 13% low and 23% (31 cases, and 1 with no value). Over amorphous materials of all sorts, they were 1% high and 2% for 50 bond lengths, and 1% high and 13% for 53 coordination numbers. No formation energy or thermal conductivity was compared.", "properties": {"density": {"bar": "met", "least_change_taken_as_resolved": "12%"}, "Young's modulus": {"bar": "missed, with an error in a change of 21% (23% among films), against a bar of 11% and 64% for predicting no change", "least_change_taken_as_resolved": "26%"}, "refractive index": {"bar": "missed, with an error in a change of 4.1% among films, against a bar of 3.5% and 19% for predicting no change", "least_change_taken_as_resolved": "7%"}, "dielectric constant κ": {"bar": "missed, with an error in a change of 37% (45% among films), against a bar of 15% and 90% for predicting no change", "least_change_taken_as_resolved": "45%"}, "Tauc gap": {"bar": "missed, with an error in a change of 23%, against a bar of 9% and 39% for predicting no change", "least_change_taken_as_resolved": "26%"}, "mean bond length": {"bar": "missed, with an error in a change of 2.7% among films, against a bar of 2% and 22% for predicting no change", "least_change_taken_as_resolved": "4%"}, "mean coordination number": {"bar": "missed, with an error in a change of 13% (15% among films), against a bar of 10% and 69% for predicting no change", "least_change_taken_as_resolved": "17%"}}}, "atoms_in_the_cell": {"B": 14, "O": 65, "Si": 22}, "density_g_per_cm3": 2.063, "youngs_modulus_gpa": 46.366, "mean_coordination": 3.556, "mean_bond_length_angstrom": 1.541, "formation_energy_ev_per_atom": -2.783, "bulk_modulus_gpa": 29.515, "shear_modulus_gpa": 18.723, "failures": [], "structure_from_the_learned_potential": {"cubic_cell_side_angstrom": 11.332, "positions_angstrom": {"B": [[11.267, 9.61, 10.712], [5.707, 5.604, 8.869], [0.542, 2.984, 6.366], [9.519, 7.974, 6.302], [4.288, 10.405, 3.436], [5.255, 3.037, 1.109], [5.766, 0.711, 0.273], [6.041, 7.209, 10.974], [3.158, 10.895, 10.817], [7.456, 3.843, 0.447], [8.497, 2.026, 7.573], [1.396, 8.0, 5.405], [5.251, 6.886, 2.047], [4.853, 0.698, 9.458]], "O": [[0.297, 3.336, 7.592], [3.747, 0.194, 2.923], [5.591, 10.379, 3.762], [9.237, 1.976, 6.402], [9.025, 2.745, 8.584], [10.934, 8.602, 0.274], [5.087, 4.489, 5.673], [9.774, 7.225, 5.259], [2.369, 7.282, 4.766], [3.408, 9.644, 10.287], [6.505, 5.462, 7.761], [5.359, 6.691, 0.705], [10.862, 3.829, 10.042], [8.269, 4.083, 10.705], [7.279, 1.463, 7.699], [3.989, 6.943, 2.598], [3.477, 2.988, 4.295], [4.925, 0.52, 8.117], [7.996, 3.628, 1.682], [2.151, 3.945, 9.258], [0.837, 9.126, 4.885], [7.085, 6.192, 5.32], [4.589, 4.809, 8.981], [10.226, 9.618, 3.259], [5.413, 1.674, 1.157], [0.983, 7.571, 6.634], [8.212, 10.645, 10.9], [4.29, 3.624, 1.853], [2.181, 1.973, 2.117], [9.436, 1.751, 10.956], [0.326, 6.144, 1.295], [2.036, 7.639, 0.028], [2.709, 5.568, 7.25], [3.467, 9.324, 3.583], [6.061, 6.551, 9.778], [3.648, 0.639, 10.146], [6.503, 10.835, 6.163], [1.077, 8.388, 2.401], [6.712, 8.406, 11.066], [10.775, 10.865, 10.808], [2.442, 11.034, 0.646], [3.451, 3.11, 7.087], [5.294, 1.796, 5.844], [8.992, 2.843, 3.917], [0.878, 9.387, 9.754], [2.542, 7.624, 8.769], [6.363, 7.027, 2.85], [7.933, 9.451, 1.877], [5.913, 10.761, 0.741], [9.292, 8.68, 7.266], [1.974, 4.476, 2.608], [0.751, 2.62, 5.218], [10.689, 3.907, 2.15], [0.138, 5.77, 3.909], [9.901, 4.585, 5.706], [6.106, 3.785, 0.323], [0.482, 5.847, 8.568], [5.941, 0.966, 10.248], [1.115, 10.986, 2.903], [8.966, 5.409, 3.403], [7.313, 8.694, 4.768], [9.42, 0.265, 1.718], [7.5, 3.733, 5.994], [4.926, 7.615, 4.967], [8.12, 11.022, 3.999]], "Si": [[6.881, 10.26, 4.709], [10.015, 5.772, 4.6], [8.955, 3.261, 5.471], [9.456, 0.219, 0.094], [6.523, 4.982, 6.221], [2.342, 0.373, 2.133], [0.592, 4.259, 8.917], [2.242, 8.552, 10.041], [8.939, 10.423, 2.732], [1.663, 6.679, 7.79], [4.294, 3.067, 5.68], [9.17, 3.923, 2.721], [3.289, 4.334, 8.147], [6.443, 7.377, 4.449], [3.664, 7.763, 3.964], [7.18, 9.759, 0.464], [2.984, 3.228, 2.762], [0.486, 5.047, 2.481], [0.505, 9.562, 3.355], [9.404, 3.101, 10.09], [0.745, 7.666, 1.001], [6.007, 0.826, 6.94]]}}, "structure_relaxed_by_dft": {"cubic_cell_side_angstrom": 11.335, "positions_angstrom": {"B": [[11.271, 9.616, 10.725], [5.727, 5.596, 8.87], [0.55, 3.011, 6.352], [9.504, 7.979, 6.302], [4.294, 10.407, 3.429], [5.264, 3.044, 1.12], [5.773, 0.715, 0.275], [6.047, 7.197, 10.98], [3.146, 10.906, 10.823], [7.463, 3.852, 0.436], [8.51, 2.017, 7.571], [1.387, 8.001, 5.409], [5.249, 6.868, 2.055], [4.847, 0.7, 9.456]], "O": [[0.314, 3.363, 7.58], [3.747, 0.184, 2.897], [5.597, 10.396, 3.765], [9.252, 1.967, 6.397], [9.039, 2.741, 8.578], [10.938, 8.605, 0.281], [5.098, 4.49, 5.673], [9.775, 7.222, 5.267], [2.363, 7.285, 4.769], [3.412, 9.65, 10.307], [6.529, 5.443, 7.766], [5.37, 6.68, 0.713], [10.868, 3.82, 10.043], [8.268, 4.085, 10.689], [7.284, 1.465, 7.694], [3.986, 6.928, 2.607], [3.473, 2.985, 4.302], [4.922, 0.527, 8.113], [8.011, 3.644, 1.668], [2.157, 3.944, 9.267], [0.825, 9.125, 4.886], [7.097, 6.188, 5.326], [4.597, 4.812, 8.971], [10.224, 9.616, 3.246], [5.43, 1.68, 1.16], [0.975, 7.566, 6.64], [8.213, 10.64, 10.9], [4.296, 3.623, 1.87], [2.177, 1.98, 2.123], [9.42, 1.755, 10.96], [0.327, 6.147, 1.301], [2.036, 7.644, 0.027], [2.703, 5.57, 7.255], [3.483, 9.318, 3.585], [6.081, 6.533, 9.788], [3.638, 0.641, 10.143], [6.498, 10.832, 6.167], [1.082, 8.394, 2.404], [6.695, 8.407, 11.077], [10.778, 10.874, 10.826], [2.414, 11.055, 0.639], [3.452, 3.116, 7.086], [5.304, 1.802, 5.845], [8.996, 2.84, 3.911], [0.882, 9.395, 9.766], [2.547, 7.637, 8.768], [6.363, 7.012, 2.86], [7.933, 9.453, 1.875], [5.915, 10.763, 0.738], [9.262, 8.691, 7.256], [1.978, 4.484, 2.615], [0.731, 2.672, 5.192], [10.699, 3.908, 2.153], [0.136, 5.778, 3.912], [9.902, 4.582, 5.708], [6.109, 3.797, 0.331], [0.488, 5.853, 8.589], [5.931, 0.964, 10.251], [1.112, 10.995, 2.915], [8.97, 5.408, 3.405], [7.311, 8.696, 4.765], [9.407, 0.27, 1.715], [7.509, 3.721, 5.992], [4.928, 7.602, 4.974], [8.126, 11.026, 4.004]], "Si": [[6.884, 10.265, 4.712], [10.017, 5.774, 4.606], [8.964, 3.249, 5.467], [9.45, 0.222, 0.091], [6.537, 4.973, 6.224], [2.331, 0.378, 2.13], [0.597, 4.259, 8.925], [2.248, 8.559, 10.045], [8.936, 10.427, 2.731], [1.662, 6.686, 7.8], [4.299, 3.069, 5.681], [9.175, 3.923, 2.717], [3.292, 4.337, 8.151], [6.448, 7.371, 4.457], [3.663, 7.757, 3.971], [7.177, 9.756, 0.461], [2.983, 3.233, 2.769], [0.49, 5.05, 2.486], [0.499, 9.567, 3.357], [9.406, 3.1, 10.085], [0.745, 7.67, 1.005], [6.011, 0.827, 6.941]]}}, "run_times": ["melt and quench on the learned potential PET-MAD-S 1.6 (with VASP's single points, to correct its pressure), 6 runs (101 atoms): 6,829 to 8,253 s each on 4 vCPUs (AMD EPYC).", "r²SCAN+rVV10 relaxation in VASP, 6 runs (101 atoms): 195 to 372 s each on 16 vCPUs (AMD EPYC, Intel Xeon).", "r²SCAN response to a field in VASP, 4 runs (101 atoms): 624 to 1,955 s each on 16 vCPUs (AMD EPYC, Intel Xeon).", "r²SCAN response to a field in VASP (again, by damped steps, as the Born charges had missed their sum rule), 3 runs (101 atoms): 1,307 to 2,708 s each on 16 vCPUs (AMD EPYC).", "r²SCAN+rVV10 force constants in VASP, 4 runs (101 atoms): 436 to 773 s each on 16 vCPUs (AMD EPYC, Intel Xeon).", "r²SCAN+rVV10 elastic constants in VASP, 6 runs (101 atoms): 691 to 1,193 s each on 16 vCPUs (AMD EPYC).", "HSE06 levels in VASP, 4 runs (101 atoms): 136 to 221 s each on 16 vCPUs (AMD EPYC).", "r²SCAN optical spectrum in VASP, 4 runs (101 atoms): 351 to 750 s each on 16 vCPUs (AMD EPYC, Intel Xeon)."]}